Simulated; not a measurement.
{"property": "binding energies and charge levels of a defect pair", "host": "3C-SiC", "formula": "SiC", "space_group": "F-43m", "defect": "P on a site of Si next to a vacancy of Si", "symbol": "P_Si–v_Si", "method": "The defects' values and the gaps are calculated by DFT, and not measured. The main ones are the hybrid HSE06's, with r²SCAN's beside them where those were obtained. The program is the DFT code (and for some runs version 0.2.0), a plane-wave PAW code, at 420 eV, with one mean-value k-point in each supercell. In every functional the cell is held at r²SCAN's lattice, and the host's sites and the distances between them are r²SCAN's. At each charge r²SCAN relaxed many starts in the small cell (sites, bonds made or broken, spins and random moves), and the best of those in the main cell. HSE06 then relaxed the best few at the charges that might be stable, with further starts where a carrier might settle on one atom. In the main cell the lowest states' energies add r²SCAN's change from that k-point to a 2×2×2 mesh. Charged cells have Kumagai and Oba's correction (Phys. Rev. B 89, 195205), by our own code, with the static permittivity. Band edges are the perfect crystal's in the same functional, a hybrid's from a coarse mesh plus r²SCAN's change to a fine one, and they aren't shifted to the measured gap. As a check of the size, r²SCAN's lowest structures were relaxed again in the large cell. There is no spin–orbit coupling, dispersion term or vibrational energy. Each run's spin is collinear and fixed. Open shells with no net spin were tried only on dangling bonds in a covalent crystal, or where some moments had turned over by themselves. Holes on separate anions were mostly tried only with parallel spins, so their net spin is undecided.", "known_error": "Against 60 measured levels of pairs, most of them in Si and none a deep one in an oxide, this method's HSE06 missed by 0.09 eV on average and by at most 0.42, so close levels or spins may be in the wrong order, and 14 of the 60 came out metastable or at or beyond a band's edge. Against 18 measured binding energies HSE06 missed by 0.21 eV on average and by at most 0.74, nearly always binding too strongly. Other functionals' values weren't checked against measurements. Levels in wide-gap oxides and nitrides are probably less sure, since they move with the share of exact exchange. The large cell moved about 95% of r²SCAN's levels and bindings by 0.09 eV or less, though it tends to move a layered host's further. Searching 61 defects again, with three times the random moves, found a lower state in HSE06 for 5 of them, by 0.2 to 0.5 eV, and at 7 of 183 stable charges.", "definitions": "The two parts are nearest neighbours of their kinds of site, and an interstitial lies beside its partner or on an atom beside it. A binding energy is the separate parts' energy less the pair's, so it's positive where they attract. At a fixed charge the parts share it in the cheapest way that their counted states allow, which may leave a hole (h⁺) or an electron (e⁻) to the crystal. At a given Fermi level each has its own stable charge, and electrons come and go at that level. A neutral defect is the lowest of its neutral state and its charged ones with their carriers given to the crystal, at the band's edge or self-trapped. Each charge has the lowest sites, shape and spin that were found for it, so a level may join states on unlike sites. Levels are thermodynamic. Stable charges, structures and unlabelled values are HSE06's. A level at or just beyond an edge is of a localised state, and may lie inside the real gap, above all where HSE06's is too narrow. Another functional's values are for the same charges, from its own valence band, and may lie outside its own gap. They're left out where no such state was obtained in it, or its lowest isn't counted. A state isn't counted if a carrier has over 30% of its weight spread on the far half of the atoms, so shallow, hydrogen-like levels are missing, and such a donor or acceptor shows as charged across the gap. Nor is one in which the host breaks down at an extreme charge, by joining its anions with more holes than the parts bring or by further atoms leaving their sites, though most that have a milder charge's shape do count, as do most pairs with v_O at +2. Such states weren't searched in full. A state's energy is its cell's less the perfect cell's, with its electrons exchanged at the valence band's top and no reservoir for its atoms. Its nearest atoms are in Å from its middle. An atom's moment is the spin in its share of the cell, which can be a neighbour's dangling bond's. A small v is a vacancy.", "notes_with_values_in_HSE06_unless_they_name_another_method": ["Some of these results are doubtful; see the notes after them."], "band_gap_eV": {"HSE06": 2.23, "r2SCAN": 1.71}, "binding_energies": {"at_fixed_charge": [{"reaction": "P_Si(+1) + v_Si(0) → P_Si–v_Si(+1)", "binding_eV": {"HSE06": 0.09, "r2SCAN": 0.07, "r2SCAN_in_the_large_cell": 0.07}}, {"reaction": "P_Si(+1) + v_Si(-1) → P_Si–v_Si(0)", "binding_eV": {"HSE06": 0.59, "r2SCAN": 0.58, "r2SCAN_in_the_large_cell": 0.58}}, {"reaction": "P_Si(+1) + v_Si(-1) + e⁻ → P_Si–v_Si(-1)", "binding_eV": {"HSE06": 0.9}}], "by_fermi_level_in_HSE06": [{"fermi_level": "the valence band's top", "reaction": "P_Si(+1) + v_Si(+1) + e⁻ → P_Si–v_Si(+1)", "binding_eV": {"HSE06": 0.02}}, {"fermi_level": "mid-gap", "reaction": "P_Si(+1) + v_Si(0) + e⁻ → P_Si–v_Si(0)", "binding_eV": {"HSE06": 0.32}}, {"fermi_level": "the conduction band's bottom", "reaction": "P_Si(+1) + v_Si(-1) + e⁻ → P_Si–v_Si(-1)", "binding_eV": {"HSE06": 0.9}}], "between_neutral_defects_in_HSE06": {"binding_eV": {"HSE06": 1.43}, "with_their_carriers_in_the_crystal": ["P_Si(+1)"]}}, "stable_charges_in_HSE06": [1, 0, -1], "charge_transition_levels": [{"transition": "(+1/0)", "above_valence_band_eV": {"HSE06": 0.89, "r2SCAN": 0.47, "r2SCAN_in_the_large_cell": 0.48}, "below_conduction_band_in_HSE06_eV": 1.34}, {"transition": "(0/-1)", "above_valence_band_eV": {"HSE06": 1.92, "r2SCAN": 1.53, "r2SCAN_in_the_large_cell": 1.52}, "below_conduction_band_in_HSE06_eV": 0.31}], "parts_alone": {"P_Si": {"stable_charges_in_HSE06": [1], "charge_transition_levels": []}, "v_Si": {"stable_charges_in_HSE06": [1, 0, -1], "charge_transition_levels": [{"transition": "(+1/0)", "above_valence_band_eV": {"HSE06": 0.07, "r2SCAN": -0.09, "r2SCAN_in_the_large_cell": -0.05}, "below_conduction_band_in_HSE06_eV": 2.16}, {"transition": "(0/-1)", "above_valence_band_eV": {"HSE06": 1.39, "r2SCAN": 0.99, "r2SCAN_in_the_large_cell": 0.99}, "below_conduction_band_in_HSE06_eV": 0.84}]}}, "states": [{"method": "HSE06, with r²SCAN's change to the finer mesh in its energy", "charge": 3, "stable_for_fermi_levels_eV": null, "net_spin_μB": 0, "structure": "One P lies on a 4-fold site of Si, with 4 C at 1.79 to 1.83 Å. A 4-fold site of Si is empty, 3.10 Å from the P.", "energy_eV": {"HSE06": 524.513}, "of_which_Kumagai_Oba_correction_eV": 0.933}, {"method": "HSE06, with r²SCAN's change to the finer mesh in its energy", "charge": 2, "stable_for_fermi_levels_eV": null, "net_spin_μB": 1, "structure": "One P lies on a 4-fold site of Si, with 4 C at 1.78 to 1.82 Å. A 4-fold site of Si is empty, 3.11 Å from the P. Its largest moments, in μB, are 0.68 on C, 0.67 on C, -0.50 on C and -0.17 on C. With opposed moments it may be a broken-symmetry stand-in, in which case the true spin state and the gaps to other spins may differ.", "energy_eV": {"HSE06": 523.886}, "of_which_Kumagai_Oba_correction_eV": 0.356}, {"method": "HSE06, with r²SCAN's change to the finer mesh in its energy", "charge": 1, "stable_for_fermi_levels_eV": [0.0, 0.89], "net_spin_μB": 0, "structure": "One P lies on a 4-fold site of Si, with 4 C at 1.78 to 1.82 Å. A 4-fold site of Si is empty, 3.11 Å from the P. Its largest moments, in μB, are -0.70 on C, 0.70 on C, -0.69 on C and 0.69 on C. With opposed moments it may be a broken-symmetry stand-in, in which case the true spin state and the gaps to other spins may differ.", "energy_eV": {"HSE06": 523.7}, "of_which_Kumagai_Oba_correction_eV": 0.054, "nearest_atoms": ["P 1.10 0.00 1.10", "C 0.15 1.17 0.16", "C 0.04 -1.05 2.14", "C 2.13 -1.05 0.03", "C 2.15 1.05 2.15", "C 0.09 -1.20 -2.31", "C -2.30 -1.20 0.11", "C -2.30 1.21 -2.32"], "next_state_found": {"method": "HSE06, with r²SCAN's change to the finer mesh in its energy", "higher_by_eV": {"HSE06": 0.04}, "net_spin_μB": 2, "structure": "One P lies on a 4-fold site of Si, with 4 C at 1.77 to 1.82 Å. A 4-fold site of Si is empty, 3.11 Å from the P. Its largest moments, in μB, are 0.73 on C, 0.72 on C, 0.71 on C and -0.61 on C. With opposed moments it may be a broken-symmetry stand-in, in which case the true spin state and the gaps to other spins may differ."}}, {"method": "HSE06, with r²SCAN's change to the finer mesh in its energy", "charge": 0, "stable_for_fermi_levels_eV": [0.89, 1.92], "net_spin_μB": 3, "structure": "One P lies on a 4-fold site of Si, with 4 C at 1.75 to 1.84 Å. A 4-fold site of Si is empty, 3.06 Å from the P. Its largest moments, in μB, are 0.69 on C, 0.66 on C, 0.66 on C and 0.36 on C.", "energy_eV": {"HSE06": 524.587}, "of_which_Kumagai_Oba_correction_eV": 0, "nearest_atoms": ["P 1.08 -0.01 -1.08", "C 0.12 -1.10 -0.12", "C 0.05 1.06 -2.15", "C 2.15 1.06 -0.05", "C 2.16 -1.03 -2.16", "C 0.11 1.20 2.28", "C -2.28 1.20 -0.11", "C -2.29 -1.19 2.29"], "next_state_found": {"method": "HSE06, with r²SCAN's change to the finer mesh in its energy", "higher_by_eV": {"HSE06": 0.04}, "net_spin_μB": 1, "structure": "One P lies on a 4-fold site of Si, with 4 C at 1.73 to 1.84 Å. A 4-fold site of Si is empty, 3.05 Å from the P. Its largest moments, in μB, are -0.72 on C, 0.69 on C, 0.69 on C and 0.14 on C. With opposed moments it may be a broken-symmetry stand-in, in which case the true spin state and the gaps to other spins may differ."}}, {"method": "HSE06, with r²SCAN's change to the finer mesh in its energy", "charge": -1, "stable_for_fermi_levels_eV": [1.92, 2.23], "net_spin_μB": 2, "structure": "One P lies on a 4-fold site of Si, with 4 C at 1.70 to 1.85 Å. A 4-fold site of Si is empty, 3.05 Å from the P. Its largest moments, in μB, are 0.54 on C, 0.54 on C and 0.51 on C.", "energy_eV": {"HSE06": 526.507}, "of_which_Kumagai_Oba_correction_eV": 0.244, "nearest_atoms": ["P -1.08 -0.03 1.08", "C -0.15 -1.10 0.15", "C -2.15 1.07 0.06", "C -0.06 1.07 2.15", "C -2.18 -1.02 2.18", "C 2.27 -1.13 -2.27", "C -0.08 1.21 -2.27", "C 2.27 1.21 0.08"]}, {"method": "HSE06, with r²SCAN's change to the finer mesh in its energy", "charge": -2, "stable_for_fermi_levels_eV": null, "net_spin_μB": 1, "structure": "One P lies on a 4-fold site of Si, with 4 C at 1.70 to 1.86 Å. A 4-fold site of Si is empty, 3.05 Å from the P. Its largest moments, in μB, are 0.69 on C.", "energy_eV": {"HSE06": 529.086}, "of_which_Kumagai_Oba_correction_eV": 0.804}], "search": {"charges_tried": [-3, -2, -1, 0, 1, 2, 3], "r2SCAN_relaxations_in_the_small_cell": 295, "r2SCAN_relaxations_in_the_main_cell": 43, "HSE06_relaxations": 11}, "host_crystal": {"lattice": "relaxed in r²SCAN", "primitive_cell_Å": ["2.1781 -2.1781 0.0000", "-2.1781 0.0000 -2.1781", "2.1781 2.1781 0.0000"], "atoms_Å": ["Si 0.0000 0.0000 0.0000", "C 1.0891 -1.0891 -1.0891"], "static_permittivity_in_r2SCAN_xx_yy_zz": [9.8, 9.8, 9.8], "supercells": {"small": {"atoms": 90, "nearest_image_Å": 10.2}, "main": {"atoms": 216, "nearest_image_Å": 13.1, "matrix": [[-3, 0, 3], [-3, 0, -3], [-3, -6, -3]], "k_point": [0.23, -0.23, -0.25]}, "large": {"atoms": 512, "nearest_image_Å": 17.4}}}, "notes_on_the_results": {"notes_with_values_in_HSE06_unless_they_name_another_method": ["P_Si–v_Si(+1) is metastable: in r²SCAN the same atoms are 0.80 eV lower as another defect, which isn't counted and wasn't itself searched. There: One C lies 0.48 Å from a 4-fold site of Si, with 3 C at 1.53 Å. One P lies on a 4-fold site of Si, with 3 C at 1.85 to 1.86 Å. A 4-fold site of C is empty, 2.36 Å from the C and 1.92 Å from the P. Those two atoms are 3.52 Å apart.", "P_Si–v_Si(+1) has another spin within 0.1 eV, so its spin is undecided.", "P_Si–v_Si(0) has another spin within 0.1 eV, so its spin is undecided.", "In r²SCAN, at some Fermi levels, the atoms of P_Si–v_Si are lower as another defect of charge +3, which isn't counted. There: One C lies 0.48 Å from a 4-fold site of Si, with 3 C at 1.53 Å. One P lies on a 4-fold site of Si, with 3 C at 1.81 to 1.83 Å. A 4-fold site of C is empty, 2.36 Å from the C and 1.88 Å from the P. Those two atoms are 3.52 Å apart.", "v_Si(+1) is metastable: in r²SCAN the same atoms are 2.13 eV lower as another defect, which isn't counted and wasn't itself searched. There: One C lies 0.48 Å from a 4-fold site of Si, with 3 C at 1.58 Å. A 4-fold site of C is empty, 2.36 Å from the C. Its largest moments, in μB, are 0.57 on C.", "v_Si(0) has another spin within 0.1 eV, so its spin is undecided.", "In r²SCAN, at some Fermi levels, the atoms of v_Si are lower as another defect of charge +2, which isn't counted. There: One C lies 0.48 Å from a 4-fold site of Si, with 3 C at 1.53 Å. A 4-fold site of C is empty, 2.37 Å from the C."]}, "run_times": ["search of many r²SCAN relaxations, four at a time, in the small cell, 12 runs (89 to 90 atoms): 317 to 1,809 s each on 16 vCPUs (AMD EPYC, Intel Xeon).", "r²SCAN relaxation, in the main cell, 45 runs: 47 to 381 s each on 8 vCPUs (AMD EPYC, Intel Xeon).", "HSE06 band edges, in the primitive cell (2 atoms): 6 s on 32 vCPUs (AMD EPYC).", "r²SCAN band edges, in the primitive cell, 2 runs (2 atoms): 4 to 17 s each on 32 vCPUs (AMD EPYC).", "HSE06 relaxation, in the main cell, 12 runs: 5 to 185 s each on one H100.", "r²SCAN single point, in the main cell on 2×2×2 k-points, 18 runs: 61 to 226 s each on 16 vCPUs (AMD EPYC).", "r²SCAN single point, in the main cell, 8 runs: 34 to 92 s each on 8 vCPUs (AMD EPYC).", "r²SCAN relaxation, in the large cell, 5 runs: 6 to 11 s each on one H100."]}